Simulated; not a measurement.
{"material": "amorphous SiO₂/largely crystalline HfO₂ with an oxide layer of 50% B and 50% Zr", "family": "dipole layers between amorphous silica and largely crystalline hafnia", "design": {"dopant": "B", "codopant": "Zr", "share": 50}, "added_cations_1e14_per_cm2": {"B": 3.63, "Zr": 3.63}, "method": "Learned potentials made this structure. NEP89 quenched the two films, and PET-MAD relaxed them, and then, with every mass set to 25 u, melted the middle of the stack at 5000 K, held it at 3200 K for 4.5 ps, cooled it to 1400 K in 9 ps and then to 100 K, and relaxed it. r²SCAN at 500 eV (PAW, Γ point, dipole correction) then relaxed it for up to 12 steps, towards 0.12 eV/Å. Atoms tagged 0 stayed where the potentials put them, and those tagged 2 moved as one body. The undoped stacks' and crystalline oxides' values were calculated beforehand in the DFT code, with the same PAW files. A threshold shift is the vacuum step of a blank, which is the same stack with a layer of HfO₂, less this stack's.", "check_against_measurements": "This method missed its check: for six elements, differences between mean shifts were 0.32 V off, where 0.25 was allowed and predicting no change gives 0.44. That supports a large change's direction, and not its size. The other quantities are unchecked. No measured shift was compared for B. No measured shift was compared for Zr.", "limits": "There is no silicon channel, gate metal or fixed charge, and the layer was put at the interface by hand. The potentials have no explicit long-range electrostatics. PET-MAD's energies favour large dipoles more than r²SCAN's do, so it probably exaggerates differences between layers. The slab's free faces can set its gap. The melt's height is fixed by an assumed volume for each oxide, which the added thickness mostly repeats.", "note": "This is one small glass. Its step scatters from glass to glass by 0.6 to 1.2 V, depending on the layer, so only the mean of many is a prediction. A state's shares are as the DFT code divides it among the atoms, and another division would give other shares.", "zero_of_the_shifts": "The blank only adds HfO₂ to HfO₂, which should shift nothing, yet its vacuum step lies 0.26 ± 0.05 V from that of the stack with no layer, for an unknown cause. So the zero of these shifts is unsure by about that much, and those from the blank were mostly more negative than the measured ones. This layer's mean shift is negative from the blank and positive from the stack with no layer, so the calculation doesn't show which way it moves a threshold.", "threshold_shift_of_all_cells_V": {"mean": -0.126, "standard_error": 0.064, "cells": 127, "mean_from_the_stack_with_no_layer": 0.138}, "r2SCAN": {"vacuum_step_hafnia_less_silica_eV": -0.936, "slab_gap_eV": 4.279, "highest_filled_state_shares": {"O": 0.95, "Si": 0.01, "Hf": 0.02, "B": 0.02, "Zr": 0.0}, "lowest_empty_state_shares": {"O": 0.4, "Si": 0.0, "Hf": 0.26, "B": 0.0, "Zr": 0.34}, "threshold_shift_V": -0.97, "largest_force_left_eV_per_angstrom": 0.261, "dopants": {"B": {"effective_coordination_number": 2.97, "oxygen_bond_angstrom": 1.371, "share_of_its_oxygens_on_Si": 0.36, "share_of_its_oxygens_on_Hf": 0.55}, "Zr": {"effective_coordination_number": 5.6, "oxygen_bond_angstrom": 2.09, "share_of_its_oxygens_on_Si": 0.32, "share_of_its_oxygens_on_Hf": 0.63}}, "Si_O_Si_bridges": 43, "oxygens_on_one_Si": 10, "O_O_bonds": 0}, "structure_from_the_learned_potentials": {"cell_angstrom": [10.5, 10.5, 29.0], "elements": "O O O O O Si O Si O O O O Si O Si O Si O Si O O O O Si O Si Si Si O Si O O O Si O Si Si O Si Si O O Si O O Si O Si O O O O O O O Si Si O O O O Si O O O O O O Si O O Si O Hf O O O O Hf Hf O O Hf O O Hf O O Hf O Hf O O O O O Hf O Hf O O O O O O O Hf O O O Hf Hf Hf O O Hf O Hf Hf O O O Hf Hf Hf O O O O O O Hf Hf Hf O O Hf O O O O O O Hf B B Zr Zr Zr O O O O O O O O O O O O O B Zr O B", "tags": "0001011101010110011000000001011011100000001011011100110001011111101111011222212112112211212122221211222212212112211212122211112221121112111112121111111111111111111111", "positions_angstrom": [[1.98, 3.914, 8.012], [7.871, 2.614, 8.13], [5.545, 5.747, 6.634], [4.761, 6.585, 12.779], [4.013, 0.08, 6.054], [0.428, 3.02, 13.402], [5.292, 7.998, 10.649], [2.104, 4.391, 11.34], [9.98, 6.447, 5.252], [8.184, 2.563, 14.619], [4.756, 4.007, 8.402], [5.149, 9.798, 12.448], [0.583, 4.335, 8.742], [6.959, 9.535, 10.286], [3.485, 9.687, 12.066], [0.914, 9.46, 8.991], [7.845, 2.907, 6.515], [1.709, 3.351, 12.51], [1.967, 0.113, 9.596], [8.814, 4.104, 5.994], [8.344, 1.584, 5.679], [6.611, 7.559, 8.311], [1.002, 4.284, 5.598], [5.262, 9.753, 6.67], [1.362, 9.98, 6.478], [8.335, 0.04, 6.202], [10.143, 5.045, 6.093], [10.069, 1.015, 11.258], [5.351, 8.254, 6.046], [7.209, 4.323, 11.514], [10.248, 4.238, 14.15], [2.798, 0.661, 8.305], [9.082, 6.821, 14.355], [6.298, 8.884, 11.676], [9.976, 2.179, 12.408], [9.176, 7.733, 5.891], [5.084, 4.227, 6.832], [10.095, 8.07, 7.187], [2.203, 3.553, 6.424], [0.196, 9.522, 7.543], [6.27, 3.27, 6.264], [4.989, 9.603, 8.257], [7.325, 1.909, 13.42], [9.394, 0.018, 7.457], [8.824, 1.358, 10.281], [4.49, 4.594, 9.883], [2.123, 1.965, 6.119], [3.645, 6.757, 11.562], [7.808, 0.427, 12.952], [5.881, 4.643, 10.682], [6.756, 10.362, 6.541], [8.835, 9.25, 5.273], [2.961, 8.19, 11.845], [0.794, 2.103, 14.767], [10.26, 2.956, 8.914], [2.582, 0.539, 6.706], [6.294, 7.138, 6.764], [3.182, 10.334, 10.622], [7.734, 7.048, 6.083], [3.888, 6.112, 10.041], [8.36, 4.031, 10.385], [7.64, 6.766, 13.633], [7.516, 5.481, 12.611], [2.448, 5.769, 12.083], [0.973, 1.056, 10.468], [10.331, 5.324, 7.695], [3.365, 3.671, 10.6], [0.948, 4.796, 10.245], [8.762, 2.749, 9.457], [5.921, 1.646, 14.231], [3.7, 4.014, 6.016], [5.937, 8.698, 9.267], [5.317, 0.873, 16.574], [1.727, 7.222, 22.22], [5.225, 0.539, 23.748], [10.477, 0.852, 21.921], [5.224, 3.346, 23.686], [1.63, 4.76, 19.226], [8.728, 1.972, 22.215], [8.732, 7.007, 16.338], [8.572, 0.758, 16.559], [1.725, 0.539, 23.743], [3.562, 3.55, 19.63], [8.68, 4.612, 19.529], [5.228, 8.599, 23.694], [5.228, 7.223, 22.224], [1.708, 7.564, 19.918], [8.83, 2.091, 20.099], [3.478, 9.888, 23.319], [0.131, 10.484, 19.111], [10.479, 9.89, 23.317], [3.429, 2.251, 18.139], [3.476, 0.853, 21.928], [8.727, 5.787, 23.745], [5.222, 5.785, 23.748], [6.981, 8.631, 21.743], [8.56, 0.681, 18.624], [10.477, 6.105, 21.926], [6.949, 3.634, 19.626], [6.753, 10.399, 19.414], [1.725, 5.786, 23.741], [3.476, 6.106, 21.925], [1.723, 3.346, 23.68], [6.976, 6.107, 21.932], [3.146, 10.238, 19.045], [3.47, 3.376, 21.73], [10.474, 4.635, 23.31], [1.702, 0.658, 16.419], [10.476, 8.626, 21.74], [4.204, 6.134, 15.14], [10.372, 3.616, 19.645], [3.473, 4.636, 23.312], [5.226, 1.972, 22.219], [8.7, 7.396, 20.155], [0.116, 7.594, 17.719], [6.978, 9.889, 23.324], [7.02, 7.139, 17.605], [1.726, 1.971, 22.212], [5.246, 7.433, 16.436], [1.73, 8.597, 23.689], [8.725, 3.348, 23.684], [10.472, 3.377, 21.727], [10.309, 8.47, 19.498], [1.513, 6.066, 17.687], [6.957, 8.322, 19.362], [5.168, 8.931, 18.103], [6.975, 3.38, 21.733], [6.977, 0.857, 21.934], [8.728, 8.598, 23.697], [2.123, 4.648, 16.427], [1.673, 2.278, 20.099], [6.975, 4.637, 23.317], [3.584, 8.254, 19.381], [1.674, 1.084, 18.393], [8.64, 9.212, 18.567], [8.732, 0.54, 23.745], [3.697, 3.968, 15.466], [3.153, 1.977, 15.092], [6.931, 2.11, 18.254], [9.529, 10.377, 14.493], [8.08, 3.915, 16.763], [3.485, 8.63, 21.738], [10.165, 5.455, 16.76], [8.728, 7.225, 22.225], [4.453, 5.738, 13.819], [1.878, 1.522, 15.408], [4.51, 0.26, 14.678], [9.847, 3.612, 16.044], [5.047, 0.648, 18.517], [4.312, 4.4, 13.628], [7.257, 8.087, 12.687], [9.887, 10.158, 12.14], [0.051, 2.56, 17.892], [5.23, 4.598, 19.371], [7.003, 2.886, 12.215], [5.232, 7.421, 20.148], [4.878, 8.965, 15.322], [8.634, 8.931, 16.06], [5.345, 3.799, 16.417], [6.79, 6.78, 15.066], [2.958, 10.436, 13.377], [3.354, 7.062, 17.684], [9.082, 10.428, 13.227], [6.768, 2.47, 16.194], [5.107, 2.122, 20.123], [8.902, 10.186, 15.713]]}, "structure_after_r2SCAN": {"cell_angstrom": [10.5, 10.5, 29.0], "elements": "O O O O O Si O Si O O O O Si O Si O Si O Si O O O O Si O Si Si Si O Si O O O Si O Si Si O Si Si O O Si O O Si O Si O O O O O O O Si Si O O O O Si O O O O O O Si O O Si O Hf O O O O Hf Hf O O Hf O O Hf O O Hf O Hf O O O O O Hf O Hf O O O O O O O Hf O O O Hf Hf Hf O O Hf O Hf Hf O O O Hf Hf Hf O O O O O O Hf Hf Hf O O Hf O O O O O O Hf B B Zr Zr Zr O O O O O O O O O O O O O B Zr O B", "tags": "0001011101010110011000000001011011100000001011011100110001011111101111011222212112112211212122221211222212212112211212122211112221121112111112121111111111111111111111", "positions_angstrom": [[1.98, 3.914, 8.012], [7.871, 2.614, 8.13], [5.545, 5.747, 6.634], [4.674, 6.505, 12.658], [4.013, 0.08, 6.054], [0.238, 2.907, 13.409], [5.212, 7.878, 10.564], [2.014, 4.292, 11.376], [9.98, 6.447, 5.252], [7.85, 2.392, 14.626], [4.756, 4.007, 8.402], [4.978, 9.57, 12.428], [0.583, 4.335, 8.742], [6.87, 9.463, 10.349], [3.338, 9.51, 11.955], [0.914, 9.46, 8.991], [7.845, 2.907, 6.515], [1.585, 3.346, 12.637], [1.956, 0.11, 9.579], [8.814, 4.104, 5.994], [8.344, 1.584, 5.679], [6.611, 7.559, 8.311], [1.002, 4.284, 5.598], [5.262, 9.753, 6.67], [1.362, 9.98, 6.478], [8.335, 0.04, 6.202], [10.143, 5.045, 6.093], [10.023, 0.93, 11.198], [5.351, 8.254, 6.046], [7.111, 4.163, 11.489], [9.923, 4.003, 14.194], [2.798, 0.661, 8.305], [8.907, 6.606, 14.392], [6.181, 8.708, 11.669], [9.88, 2.109, 12.311], [9.176, 7.733, 5.891], [5.084, 4.227, 6.832], [10.095, 8.07, 7.187], [2.203, 3.553, 6.424], [0.196, 9.522, 7.543], [6.27, 3.27, 6.264], [4.989, 9.603, 8.257], [7.097, 1.711, 13.356], [9.394, 0.018, 7.457], [8.82, 1.251, 10.171], [4.4, 4.475, 9.889], [2.123, 1.965, 6.119], [3.538, 6.642, 11.475], [7.711, 0.291, 12.865], [5.786, 4.527, 10.681], [6.756, 10.362, 6.541], [8.835, 9.25, 5.273], [2.797, 8.056, 11.596], [0.555, 1.883, 14.691], [10.26, 2.956, 8.914], [2.582, 0.539, 6.706], [6.294, 7.138, 6.764], [3.182, 10.291, 10.568], [7.734, 7.048, 6.083], [3.764, 5.976, 9.985], [8.301, 3.913, 10.403], [7.499, 6.567, 13.595], [7.463, 5.313, 12.551], [2.392, 5.661, 12.111], [0.968, 1.03, 10.479], [10.331, 5.324, 7.695], [3.263, 3.555, 10.617], [0.898, 4.753, 10.269], [8.766, 2.692, 9.443], [5.685, 1.332, 14.09], [3.7, 4.014, 6.016], [5.9, 8.668, 9.263], [5.012, 0.466, 16.393], [1.439, 6.69, 21.958], [4.936, 0.007, 23.486], [10.188, 0.32, 21.659], [4.935, 2.814, 23.424], [1.448, 4.276, 18.961], [8.439, 1.44, 21.953], [8.525, 6.872, 16.339], [8.333, 0.451, 16.375], [1.436, 0.007, 23.481], [3.356, 3.037, 19.382], [8.536, 4.198, 19.501], [4.94, 8.067, 23.432], [4.94, 6.691, 21.962], [1.387, 7.046, 19.635], [8.527, 1.62, 19.792], [3.189, 9.356, 23.057], [-0.21, 10.025, 18.852], [10.19, 9.358, 23.055], [3.147, 1.733, 17.913], [3.188, 0.321, 21.666], [8.439, 5.254, 23.483], [4.934, 5.253, 23.485], [6.692, 8.099, 21.48], [8.2, 0.142, 18.393], [10.188, 5.573, 21.663], [6.869, 3.166, 19.299], [6.498, 9.835, 19.244], [1.437, 5.254, 23.479], [3.188, 5.574, 21.663], [1.435, 2.814, 23.418], [6.688, 5.575, 21.67], [2.788, 9.719, 18.794], [3.182, 2.844, 21.468], [10.186, 4.103, 23.048], [1.521, 0.249, 16.135], [10.188, 8.094, 21.477], [3.923, 5.857, 14.905], [10.201, 3.172, 19.414], [3.184, 4.104, 23.049], [4.937, 1.439, 21.956], [8.453, 6.943, 19.893], [-0.1, 7.261, 17.383], [6.69, 9.357, 23.061], [6.741, 6.669, 17.418], [1.437, 1.439, 21.95], [4.978, 7.064, 16.233], [1.442, 8.065, 23.427], [8.437, 2.815, 23.422], [10.183, 2.845, 21.465], [10.05, 8.031, 19.251], [1.245, 5.613, 17.439], [6.672, 7.805, 19.184], [4.879, 8.484, 17.913], [6.686, 2.848, 21.47], [6.688, 0.325, 21.672], [8.44, 8.066, 23.435], [1.878, 4.362, 16.079], [1.38, 1.769, 19.848], [6.686, 4.104, 23.054], [3.28, 7.764, 19.148], [1.388, 0.613, 18.127], [8.357, 8.646, 18.195], [8.443, 0.008, 23.483], [3.438, 3.711, 15.058], [2.911, 1.703, 14.875], [6.509, 1.484, 18.099], [9.365, 10.054, 14.382], [7.704, 3.321, 17.068], [3.197, 8.097, 21.476], [9.784, 4.976, 16.822], [8.44, 6.693, 21.963], [4.396, 5.551, 13.624], [1.658, 1.223, 15.219], [4.259, -0.081, 14.555], [9.429, 3.192, 16.011], [4.74, 0.135, 18.344], [4.425, 4.217, 13.376], [7.16, 7.918, 12.658], [9.816, 10.061, 12.043], [-0.126, 2.151, 17.635], [5.056, 4.014, 19.146], [6.866, 2.715, 12.156], [4.936, 6.897, 19.887], [4.58, 8.608, 15.149], [8.002, 8.703, 15.724], [4.946, 3.454, 16.203], [6.502, 6.455, 14.883], [2.7, 10.154, 13.258], [3.085, 6.619, 17.458], [8.972, 10.248, 13.114], [6.349, 2.104, 16.122], [4.734, 1.521, 19.907], [8.553, 9.889, 15.494]]}, "run_times": ["melt and quench of 2 cells with the learned potential PET-MAD, 64 runs (166 atoms): 2,030 to 6,661 s each on 4 vCPUs (AMD EPYC, Intel Xeon).", "r²SCAN relaxation, 127 runs (166 atoms): 93 to 760 s each on 16 vCPUs (AMD EPYC, Intel Xeon).", "HSE06 single point, 4 runs (166 atoms): 392 to 608 s each on 16 vCPUs (AMD EPYC)."]}